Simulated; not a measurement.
{"step": "Si–Si + HF → Si–F + H–Si", "site": "a vacancy of O", "place": "0.3 Å into the Si from interface 1, the upper (001) face of Si under SiO₂", "stack": "HfO₂/SiO₂ on Si(001)", "series": ["the reactions of one O vacancy (at O99, a vacancy of O) in a stack of HfO₂/SiO₂ on Si(001), by the reagent", "the step Si–Si + HF → Si–F + H–Si, at the O vacancy of amorphous SiO₂ in a stack of HfO₂/SiO₂ on Si(001), by its depth at interface 1, the upper (001) face of Si under SiO₂", "Si–Si + HF → Si–F + H–Si, at the vacancy that O99 leaves in a stack of HfO₂/SiO₂ on Si(001), and in stacks of the same bonding, by the channel's share of Ge"], "model": "The clean cell has 289 atoms and is 10.9 × 10.9 Å in the plane. It repeats 16 Å of Si, 6 Å of amorphous SiO₂, 10 Å of amorphous HfO₂ and 6 Å of amorphous SiO₂, with no vacuum. The cell is a periodic stack of 16 Å of Si(001), at its own r²SCAN lattice in the plane, and 10 Å of amorphous HfO₂, of about 9.5 g/cm³, with 6 Å of amorphous SiO₂ between them on each side. The channel's two faces have 24 Si–O and 4 Si–H bonds, and 2 Si–Si between their own atoms. The film has just enough oxygen to close every shell. The learned potentials NEP89 and PET-MAD melted the film and cooled it over about 160 ps, with restraints that kept the faces' chosen bonds, the layers and a small dipole, and kept it from crystallising. It was chosen from several such quenches for a clean gap and a weak field in the channel, in r²SCAN. r²SCAN made and undid 24 defects in it, to let it settle, and relaxed its atoms and its period. A real interface has many local structures, and this is only one model.", "method": "Plane-wave PAW DFT in our DFT code, with waves that fade out about a cutoff of 510 eV and end at 561, the one k-point (¼, ¼, ¼) and 0.01 eV of Gaussian smearing. A model of springs sketched routes for this step, with its possible partners and the sides from which they meet. A learned potential followed those, and proposed 3 routes. The meta-GGA r²SCAN took a single point at each one's top, and relaxed the ends of each, with all atoms free in a fixed lattice. It ran a climbing-image nudged elastic band of five inner images on 2 of them, and the one with about the lowest top is given, with a preference for the named bonds and for low ends. The screened hybrid HSE06 then relaxed that route's ends and band again. The values in the double range-separated hybrid HISS are single points on HSE06's structures. The values in r²SCAN+rVV10 and the GGA RPBE are single points on r²SCAN's structures. The periodic images of each stage's fitted dipole are removed by this study's own model of layered dielectrics. Every functional's start, top and end were solved with a search for lower electronic states. This is one step at one site of one model, and another mechanism can be lower. The energies have no vibrations, tunnelling or temperature.", "known_errors": "Against 10 measured activation energies of H₂'s reaction with dangling bonds and of the H's loss, with zero-point terms, HSE06 was 0.35 eV off on average (16% of their size). That missed our marks, but beat predicting no change between like cases. The others' mean misses were: HISS 0.36 eV (17%), r²SCAN 0.39 eV (18%). At the Si and Ge of a channel, its barriers counted from H₂ in the gas were on average 0.33 eV too low (21%), and its energies to free an H atom 0.48 eV too high (18%). Some of the measured barriers count from H₂ dissolved in the oxide, which could move that first error by 0.1 eV (6%) either way. Those are all in Si, SiGe, SiC or SiO₂, and no other material's, passivant's or step's energy was checked. In 162 cases drawn at random, a wider search from another seed found a top over 0.1 eV lower in r²SCAN for 11, by up to 1.05 eV (65% of its barrier). In 124 cases, VASP's r²SCAN barrier on the same structures differed by 0.01 eV on average (0.9%). A site alone was relaxed once from the clean stack's structure, with no search for lower forms. ", "notes": ["In HSE06 the path passes a well of at least 0.35 eV, so it is more than one step, and only one of its tops was climbed."], "conventions": "The reaction energy is the end's less the start's. Each is this route's own local minimum, with the reactants or the products side by side, and their lowest form can lie well under it. Atoms keep their numbers in the clean stack, but for added ones and the site's own H, which follow those, and z runs across the layers. Each near atom is given in one periodic image, so a bond may cross the cell's edge. An IAO charge is an atom's charge in our DFT code's intrinsic atomic orbitals.", "bonds_in_HSE06": {"broken": ["Si95–Si96", "F290–H291"], "formed": ["Si95–F290", "Si96–H291"]}, "barrier_eV": {"HSE06": 1.33, "HISS": 1.43, "r²SCAN": 1.17, "r²SCAN+rVV10": 1.18, "RPBE": 1.08}, "reverse_barrier_eV": {"HSE06": 1.73, "HISS": 1.88, "r²SCAN": 1.67, "r²SCAN+rVV10": 1.65, "RPBE": 1.55}, "reaction_energy_eV": {"HSE06": -0.4, "HISS": -0.45, "r²SCAN": -0.5, "r²SCAN+rVV10": -0.47, "RPBE": -0.48}, "eV over the neutral site alone and HF in the gas": {"start": {"HSE06": 0.36, "HISS": 0.31, "r²SCAN": 0.1, "r²SCAN+rVV10": -0.08, "RPBE": 0.82}, "top": {"HSE06": 1.69, "HISS": 1.74, "r²SCAN": 1.27, "r²SCAN+rVV10": 1.11, "RPBE": 1.9}, "end": {"HSE06": -0.04, "HISS": -0.14, "r²SCAN": -0.4, "r²SCAN+rVV10": -0.55, "RPBE": 0.34}}, "agreement_of_the_functionals": {"spread_of_the_barrier": "0.35 eV, or 26% of HSE06's barrier", "all_give_the_reaction_energy_one_sign": true}, "paths": {"HSE06": {"distance_along_it_angstrom": [0.0, 1.27, 2.52, 3.86, 5.1, 6.6, 8.3], "uncorrected_energy_eV": [0.0, 0.43, 0.55, 0.21, 0.36, 1.34, -0.4], "lengths_angstrom": {"Si95–Si96": [2.51, 2.52, 2.54, 2.53, 2.53, 3.0, 3.3], "Si95–F290": [2.58, 2.61, 2.89, 2.69, 2.56, 2.33, 1.66], "Si96–H291": [3.0, 3.24, 3.62, 3.17, 2.34, 1.73, 1.54], "F290–H291": [0.97, 0.93, 0.94, 0.95, 0.94, 1.3, 2.13]}}, "r²SCAN": {"distance_along_it_angstrom": [0.0, 0.96, 1.81, 2.73, 3.41, 4.1, 4.74], "uncorrected_energy_eV": [0.0, 0.37, 0.64, 1.17, 0.38, -0.41, -0.5], "lengths_angstrom": {"Si95–Si96": [2.51, 2.55, 2.68, 3.0, 3.15, 3.24, 3.26], "Si95–F290": [2.59, 2.63, 2.78, 2.41, 1.96, 1.69, 1.67], "Si96–H291": [3.01, 2.31, 2.12, 1.74, 1.55, 1.56, 1.55], "F290–H291": [0.98, 0.95, 0.95, 1.32, 1.81, 2.11, 2.14]}}}, "hydrogen's_vibrations_in_r²SCAN": {"moving_atoms_with_all_others_held": ["H291"], "harmonic_modes_per_cm": {"start": [814, 1077, 2810], "top": ["965i", 762, 1488], "end": [621, 1059, 1716]}, "zero_point_energy_to_add_eV": {"barrier": {"H": -0.152, "D": -0.107}, "reverse_barrier": {"H": -0.071, "D": -0.05}, "reaction_energy": {"H": -0.081, "D": -0.057}}}, "rates": {"about": "Estimates as (kT/h) exp(−barrier/kT), with any zero-point term above, and with no entropy or tunnelling. They are for atoms that already lie as at that end, so the supply of a reactant isn't in them. A barrier under 0.15 eV has none, nor has a path with no top between its ends, or an end that is held or that lies over a dip. The isotope ratio is from the harmonic partition functions of the modes above. An error of 0.1 eV is a factor of 18 at 125 °C, and of 6 at 400 °C.", "forward at 125 °C": {"log10_per_second": {"HSE06": -2.0, "HISS": -3.3, "r²SCAN": 0.0, "r²SCAN+rVV10": -0.1, "RPBE": 1.2}, "spread_in_decades": 4.5, "rate_over_that_with_D_for_every_moving_H": 3.7}, "forward at 400 °C": {"log10_per_second": {"HSE06": 4.3, "HISS": 3.6, "r²SCAN": 5.5, "r²SCAN+rVV10": 5.5, "RPBE": 6.2}, "spread_in_decades": 2.6, "rate_over_that_with_D_for_every_moving_H": 2.3}, "reverse at 125 °C": {"log10_per_second": {"HSE06": -8.1, "HISS": -10.0, "r²SCAN": -7.3, "r²SCAN+rVV10": -7.1, "RPBE": -5.8}, "spread_in_decades": 4.2, "rate_over_that_with_D_for_every_moving_H": 2.0}, "reverse at 400 °C": {"log10_per_second": {"HSE06": 0.7, "HISS": -0.4, "r²SCAN": 1.2, "r²SCAN+rVV10": 1.3, "RPBE": 2.1}, "spread_in_decades": 2.5, "rate_over_that_with_D_for_every_moving_H": 1.6}}, "electrons_in_HSE06": {"gap of Si, eV": 1.13, "start": {"iao_charges": {"F290": -0.49, "H291": 0.44, "Si96": 0.55, "Si95": 0.6}}, "top": {"iao_charges": {"F290": -0.61, "H291": 0.13, "Si96": 0.64, "Si95": 0.78}}, "end": {"iao_charges": {"F290": -0.57, "H291": -0.17, "Si96": 0.76, "Si95": 1.08}}}, "ends_in_HSE06": {"start": [{"atom": "F290", "bonds_angstrom": {"H291": 0.969}}, {"atom": "H291", "bonds_angstrom": {"F290": 0.969}}, {"atom": "Si96", "bonds_angstrom": {"O107": 1.697, "Si88": 2.397, "Si87": 2.428, "Si95": 2.507}, "bond_angles_degrees": [98.8, 102.8, 105.3, 109.0, 116.3, 122.7]}, {"atom": "Si95", "bonds_angstrom": {"O106": 1.652, "Si84": 2.368, "Si85": 2.405, "Si96": 2.507}, "bond_angles_degrees": [102.1, 103.3, 108.4, 108.9, 116.5, 117.4]}], "end": [{"atom": "F290", "bonds_angstrom": {"Si95": 1.659}}, {"atom": "H291", "bonds_angstrom": {"Si96": 1.535}}, {"atom": "Si96", "bonds_angstrom": {"H291": 1.535, "O107": 1.651, "Si88": 2.369, "Si87": 2.392}, "bond_angles_degrees": [81.3, 107.2, 108.7, 108.8, 113.9, 130.0]}, {"atom": "Si95", "bonds_angstrom": {"O106": 1.64, "F290": 1.659, "Si85": 2.379, "Si84": 2.446}, "bond_angles_degrees": [89.2, 94.8, 95.1, 105.7, 131.9, 148.8]}]}, "near_atoms_in_HSE06_angstrom": {"start": {"H291": [1.28, -0.8, 1.37], "F290": [0.42, -1.06, 0.98], "Si96": [0.44, 1.39, -0.49], "Si95": [-1.45, -0.26, -0.6], "O107": [1.13, 1.64, 1.04], "O106": [-2.16, -0.69, 0.82], "Si85": [-0.48, -2.03, -1.91], "Si88": [2.11, 0.55, -1.98], "O129": [2.46, -0.36, 2.09], "O97": [2.42, -2.23, -0.28], "Si175": [2.16, 1.26, 2.25], "Si160": [-2.15, -1.55, 2.19], "Si94": [1.2, -3.24, -0.75], "Si80": [0.82, -0.79, -3.42], "O220": [-1.14, -2.81, 2.11], "Si87": [-0.57, 3.19, -1.77], "Si91": [3.41, -1.06, -0.9], "Si84": [-3.23, 0.69, -1.84], "O169": [-1.54, -0.66, 3.4], "Si251": [0.32, -3.52, 2.09], "O105": [0.61, -3.98, 0.58], "O237": [1.71, -2.79, 2.6], "H102": [4.17, -0.41, 0.19], "O242": [1.47, 1.5, 3.72], "Si79": [-1.88, 1.94, -3.32], "Si217": [3.0, -1.79, 2.77], "Si93": [-2.46, 4.16, -0.7], "Si92": [-4.28, 2.54, -0.71]}, "top, those over 0.1 Å from the start": {"H291": [0.0, 0.0, 0.0], "F290": [0.25, -1.05, 0.71], "Si96": [0.64, 1.53, -0.49], "Si95": [-1.58, -0.48, -0.61], "O107": [1.24, 1.78, 1.03], "O106": [-2.34, -0.74, 0.81], "O129": [2.56, -0.29, 2.08], "O237": [1.64, -2.72, 2.57]}, "end, those over 0.1 Å from the start": {"H291": [-0.61, 1.05, -0.59], "F290": [-0.12, -0.72, 0.5], "Si96": [0.75, 1.76, -0.55], "Si95": [-1.49, -0.66, -0.43], "O107": [1.27, 1.82, 1.02], "O106": [-2.52, -0.91, 0.82], "Si85": [-0.47, -2.16, -1.97], "Si160": [-2.31, -1.66, 2.24], "Si87": [-0.47, 3.37, -1.83], "Si84": [-3.07, 0.66, -1.75], "O169": [-1.64, -0.72, 3.38], "O237": [1.59, -2.74, 2.55], "Si79": [-1.78, 1.96, -3.26], "Si217": [2.89, -1.76, 2.71], "Si92": [-4.17, 2.52, -0.68]}}, "other_routes_in_r²SCAN": ["Its top lies 0.05 eV under the given one's, and in it O169–H291 also breaks, F290–H291 doesn't change as named, Si95–H291 also forms, Si96–F290 also forms and Si95–F290 doesn't change as named."], "run_times": ["r²SCAN relaxation in our DFT code (289 atoms): 156 s on 16 vCPUs (AMD EPYC).", "r²SCAN single point with a search for lower states in our DFT code, 2 runs (288 to 289 atoms): 184 to 569 s each on 32 vCPUs (AMD EPYC, AMD EPYC 9755).", "sketches of the reaction's routes from a model of springs: 3 s on 2 vCPUs (AMD EPYC).", "searches for saddles and their ends with a learned potential, and not DFT (290 atoms): 51 s on one shared H100.", "r²SCAN single point in our DFT code, 3 runs (290 atoms): 133 to 253 s each on 16 vCPUs (Intel Xeon 6975P-C, Intel Xeon Platinum 8375C).", "r²SCAN relaxation of a reaction's end in our DFT code, 7 runs (288 to 290 atoms): 175 to 600 s each on 16 vCPUs (AMD EPYC, AMD EPYC 9R45, Intel Xeon).", "r²SCAN elastic band in our DFT code, 2 runs (290 atoms): 1,547 to 2,005 s each on 32 vCPUs (AMD EPYC 9755, Intel Xeon).", "r²SCAN single point with a search for lower states in our DFT code, 3 runs (290 atoms): 20 to 24 s each on one H100.", "HSE06 relaxation in our DFT code (289 atoms): 481 s on 32 vCPUs (AMD EPYC).", "HSE06 single point with a search for lower states in our DFT code, 5 runs (288 to 290 atoms): 73 to 77 s each on one H100.", "HSE06 relaxation of a reaction's end in our DFT code, 3 runs (288 to 290 atoms): 25 to 31 s each on one H100.", "HSE06 elastic band in our DFT code (290 atoms): 244 s on one H100.", "HISS single point with a search for lower states in our DFT code, 4 runs (288 to 290 atoms): 95 to 97 s each on one H100.", "HISS single point with a search for lower states in our DFT code (289 atoms): 100 s on one H200.", "RPBE single point with a search for lower states in our DFT code, 3 runs (290 atoms): 13 to 16 s each on one H100.", "RPBE single point with a search for lower states in our DFT code, 2 runs (288 to 289 atoms): 114 to 188 s each on 32 vCPUs (AMD EPYC, AMD EPYC 9755).", "r²SCAN+rVV10 single point with a search for lower states in our DFT code, 3 runs (290 atoms): 17 to 25 s each on one H100.", "r²SCAN+rVV10 single point with a search for lower states in our DFT code, 2 runs (288 to 289 atoms): 104 to 229 s each on 32 vCPUs (AMD EPYC, Intel Xeon).", "r²SCAN displacements of hydrogen in our DFT code, 3 runs (290 atoms): 404 to 545 s each on 16 vCPUs (AMD EPYC, Intel Xeon)."]}